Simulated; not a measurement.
{"formula": "AcAmN2", "space_group": "R-3m", "property": "relaxed structure and formation energy", "method": {"name": "r²SCAN", "program": "dft", "known_error": "On compounds of Pa to Cm in our tests, with or without rVV10, it missed over 50 measured formation enthalpies by 0.07 to 0.08 eV per atom and 147 volumes by 2.2% on average."}, "notes": ["DFT took every step of the relaxation. No distortion of lower symmetry was looked for, except any that an order of spins or orbitals brings, so the crystal may be unstable against one.", "The values with spin–orbit coupling rest on a further run, with no atom moved and the spins started along c. All the others leave it out. With Pa to Cm we haven't tested the coupling's effect on the formation energy against measurement, and it can differ much between functionals and between programs.", "The hull is built from a list of measured and predicted phases of these elements, in the same method. Most of those were relaxed by a learned potential and then loosely by DFT, which in a few left the potential's cell as it was.", "In our tests the cohesive energies of Th to Cm missed by up to 1 eV per atom.", "The density takes Am's mass number as 243.", "The states at the Fermi level are averaged over about 0.1 eV.", "The formation energy is relative to fcc Ac, distorted double hcp Am (antiferromagnetic in r²SCAN, unlike the real metal) and N₂ molecules.", "Our list of phases has no other structure of this formula, so none was compared.", "Nearly all the compounds of Am from which the hull is built are copies of like elements' compounds, so a missing competing phase is likelier than usual.", "A partly filled 5f shell has several states in r²SCAN, and a calculation can end in one that is up to 0.1 eV per atom above the lowest, with another gap and another ranking of the magnetic orders. In our tests, r²SCAN's volumes for metals with moments on americium ran from 4 to 15% too large. In our tests against measurement, r²SCAN bound trivalent americium too weakly, by about 0.8 eV for each Am atom, and tetravalent by 0.4. So it can make americium divalent where it really isn't.", "The moments on americium are the spins alone, without the orbital moment. In trivalent americium, the usual kind, the orbital moment cancels the spin, so americium may really have no moment.", "DFT can miss strong correlation in the 5f bands of americium, so the real states at the Fermi level may be quite different.", "r²SCAN can give a metal moments that are too large, or that the real one lacks, and can choose the wrong order."], "caution": "Some of these results are doubtful; see the notes after them.", "structure": {"cell": {"a": 3.703, "c": 18.28}, "sites": [["Ac", "3a", 0, 0, 0], ["Am", "3b", 0, 0, 0.5], ["N", "6c", 0, 0, 0.2408]], "relaxed_in": "r²SCAN", "before_relaxation": {"source": "a guess, made by putting other elements into another crystal's structure, with its cell estimated from like compounds, by learned potentials and a fit to DFT's volumes", "space_group": "R-3m", "cell": {"a": 3.671, "c": 18.083}, "sites": [["Ac", "3a", 0, 0, 0], ["Am", "3b", 0, 0, 0.5], ["N", "6c", 0, 0, 0.2458]]}}, "values": {"formation_energy_eV_per_atom": -1.206, "energy_above_hull_meV_per_atom": 88, "cohesive_energy_eV_per_atom": 5.05, "band_gap_eV": 0.0, "states_at_fermi_level_per_eV_per_atom": 0.54, "unenhanced_sommerfeld_coefficient_mJ_per_K2_per_mol_of_atoms": 1.27, "density_g_per_cm3": 11.43, "volume_Å3_per_atom": 18.09, "magnetic_order": "ferromagnetic", "kind_of_order_is_decided_in_this_method": true, "net_moment_μB_per_formula_unit": 5.98, "formation_energy_with_spin_orbit_eV_per_atom": -1.267, "band_gap_with_spin_orbit_eV": 0.0, "states_at_fermi_level_with_spin_orbit_per_eV_per_atom": 0.83, "dimensions_of_bonding": 3, "is_polar": false, "nearest_neighbours_Å": {"Am–N": 2.53, "Ac–N": 2.73}, "neighbours": {"Ac": "6 N at 2.73 Å, 6 Ac at 3.70 Å and 6 Am at 3.72 Å [AcN₆ octahedron, angles 86 to 94°]", "Am": "6 N at 2.53 Å, 6 Am at 3.70 Å and 6 Ac at 3.72 Å [AmN₆ octahedron, angles 86 to 94°]", "N": "3 Am at 2.53 Å and 3 Ac at 2.73 Å"}, "lowest_mixture_of_other_formulas": [{"formula": "AcN", "space_group": "P6_3mc", "share_of_atoms": 0.5, "formation_energy_eV_per_atom": -1.291, "structure_is_from": "the Materials Project"}, {"formula": "AmN", "space_group": "Fm-3m", "share_of_atoms": 0.5, "formation_energy_eV_per_atom": -1.298, "structure_is_by_analogy": true}], "energy_above_that_mixture_meV_per_atom": 88}, "notes_on_the_results": {"notes": ["Through its 6 N, Ac shares edges with 6 Ac and 6 Am, and corners with 6 Am. Through its 6 N, Am shares edges with 6 Ac and 6 Am, and corners with 6 Ac.", "The relaxed crystal is itself among the listed phases, one built by analogy with a form of LaNdN₂.", "Actinium and americium have no stable isotopes, so this crystal is radioactive.", "Spin–orbit coupling's change in the states at the Fermi level is so large that it may come from a sharp peak in the density of states, and is then unreliable."]}, "run_times": {"relaxation_and_ground_state": ["r²SCAN single point, 14 runs (spin-polarised): from 13 s (4 atoms, 108 k-points) to 57 s (4 atoms, 1,600 k-points, light settings) on 4 vCPUs (Intel Xeon), summing to 6.7 min.", "r²SCAN single point, 6 runs (spin-polarised): from 24 s (16 atoms, 196 k-points, light settings) to 69 s (16 atoms, 400 k-points, light settings) on 16 vCPUs (Intel Xeon), summing to 4.3 min.", "r²SCAN relaxation (4 atoms, 500 k-points, spin-polarised, 6 steps): 95 s on 4 vCPUs (Intel Xeon).", "r²SCAN relaxation, 5 runs (spin-polarised): from 24 s (8 atoms, 256 k-points, 4 steps) to 6.0 min (16 atoms, 800 k-points, 6 steps) on 16 vCPUs (Intel Xeon), summing to 12 min.", "r²SCAN single point with band energies, 2 runs (4 atoms, 3,200 k-points, spin-polarised): 32 s (bands at 5 k-points) and 41 s (bands at 300 k-points) on 16 vCPUs (Intel Xeon).", "r²SCAN single point with density of states (4 atoms, 2,048 k-points, spin-polarised): 27 s on 16 vCPUs (Intel Xeon).", "r²SCAN+SOC single point with density of states (4 atoms, 2,048 k-points): 2.2 min on 16 vCPUs (Intel Xeon).", "Together these used 5.9 vCPU-hours."]}}